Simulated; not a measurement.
{"formula": "RbDy2CuSe4", "space_group": "Cmcm", "property": "lattice thermal conductivity", "of": {"temperature_K": 600}, "method": {"name": "the phonons' Boltzmann equation with three-phonon, four-phonon and isotope scattering, and wave-like tunnelling between branches, on forces from r²SCAN+rVV10", "program": "Our DFT code, phono3py 4.13 and FourPhonon 1.3, with our own scripts for the force constants", "known_error": "In our tests near 300 K, some in PBEsol, crystals that were too anharmonic for this method or had imaginary modes came out at 0.3 to 4 times the measured value."}, "notes": ["An element's sites are numbered in the order in which the structure lists them.", "Wavevectors q are in the reciprocal axes of the conventional cell.", "Our tests of these vibrations against measurement had no crystal with a partly filled 4f shell in the core.", "The remaining notes are on the crystal's structure and ground state.", "Dy is calculated as trivalent, with its 4f electrons held in the core, so their moment and levels are left out. Its PAW file is pslibrary's, regenerated with an added f projector that was set by agreement with VASP.", "r²SCAN+rVV10 puts Cu's and Ag's filled d levels too high, so such a compound's gap is typically 0.6 to 1.1 eV too narrow, and can close."], "caution": "Some of these results are doubtful; see the notes after them.", "structure": {"cell": {"a": 4.098, "b": 14.102, "c": 14.247}, "sites": [["Rb", "4c", 0, 0.1102, 0.25], ["Dy", "8f", 0, 0.3657, 0.0635], ["Cu", "4c", 0, 0.837, 0.25], ["Se", "4a", 0, 0, 0], ["Se", "4c", 0, 0.4302, 0.25], ["Se", "8f", 0, 0.2632, 0.6102]], "relaxed_in": "r²SCAN+rVV10", "starting_structure": "a measured one from the Crystallography Open Database"}, "values": {"conductivity_W_per_m_K": null}, "ground_state": {"method": "r²SCAN+rVV10", "program": "our DFT code", "energy_above_hull_meV_per_atom": 0, "magnetic_order_without_4f_moments": "none"}, "notes_on_the_results": {"notes": ["The conductivity isn't settled, since in displacements as large as thermal motion's at 600 K the cubic forces are 30.0% of the harmonic ones, and we trust force constants of the lattice at rest only up to 30%. Its phonons' widths are on average 4.9% of their frequencies. The fitted force constants give no imaginary phonon.", "The solution itself came to 1.13 W/(m K), as a mean over directions. That and the figures below may be far off, and count as no values. In our tests, crystals that were too anharmonic mostly came out at 0.4 to 0.9 times their measured conductivities, but CuI at 4 times. The force constants were fitted to the forces in 86 randomly displaced supercells, with Born charges found by perturbation theory in our DFT code with r²SCAN.", "By direction, the solution came to 1.57 W/(m K) along a, 0.89 along b and 0.92 along c.", "The heat capacity is 1.60 MJ/(m³ K). In displacements as large as classical thermal motion's, the cubic forces are 30% of the harmonic ones. The strongest bonds set that figure, which says little of a loosely held atom. Over all the modes, most of which carry little heat, the phonons' widths are on average 4.9% of their frequencies, and would be 3.1% without four-phonon scattering. Four-phonon collisions make 19% of the scattering of those that carry the heat.", "Half of the heat is carried by phonons below 35 cm⁻¹, and nine tenths below 79, in a spectrum that reaches 217. Half is carried by free paths of over 15 nm, in modes that hold 0.93% of the heat capacity. Half is carried by phonons that are faster than 1.8 km/s, and half by those that live longer than 7.5 ps. These medians follow whichever modes still carry the heat, so more scattering can raise them.", "By frequency, in steps of 20 cm⁻¹ from zero, the shares of the heat are 22, 36, 22, 10, 4 and 2%, with 4% above 120. By branch, counted from the lowest at each wavevector, the first 6 carry 24, 21, 20, 7, 7 and 2%, and the other 42 together 20%.", "These are the 8 modes with the largest shares of the heat on this mesh of 650 wavevectors, each with its number of equivalent wavevectors, its frequency, speed and lifetime, and their joint share: branch 3 at q = (0, 1/5, 0), ×2, 16 cm⁻¹, 3.4 km/s, 67 ps, 4.2%; branch 3 at q = (0, 0, 1/5), ×2, 18 cm⁻¹, 3.7 km/s, 38 ps, 2.7%; branch 3 at q = (0, 1/5, 1/5), ×4, 23 cm⁻¹, 3.3 km/s, 24 ps, 2.5%; branch 3 at q = (1/13, 0, 0), ×2, 25 cm⁻¹, 4.0 km/s, 20 ps, 2.4%; branch 1 at q = (0, 1/5, 1/5), ×4, 13 cm⁻¹, 1.9 km/s, 59 ps, 2.0%; branch 2 at q = (1/13, 1/5, 1/5), ×8, 20 cm⁻¹, 2.2 km/s, 17 ps, 1.7%; branch 2 at q = (1/13, 1/5, 0), ×4, 16 cm⁻¹, 2.1 km/s, 33 ps, 1.7%; branch 4 at q = (1/13, 1/5, 1/5), ×8, 35 cm⁻¹, 3.4 km/s, 7.3 ps, 1.7%. The modes nearest Γ also stand for the longer waves that the mesh misses, so their shares, and those of the lowest frequencies, depend on the mesh. The four-phonon rates are sampled at random, so the lifetime and share of a mode that is scattered mostly that way can be far off.", "It would be 24% higher without four-phonon scattering, the same with one isotope of each element, and 1% lower by relaxation times, which treat every collision as resisting the flow. Tunnelling between modes gives 17% of it, or 0.19 W/(m K), which is left out of the shares of the heat above. Our own correction for the longest sound waves, which phono3py's mesh samples poorly, gives 10% of the conductivity. In grains of 100 nm, whose walls scatter every phonon, it is 0.92 W/(m K), or 81% as much. That includes 0.20 W/(m K) of tunnelling, which was calculated again with the walls' scattering added to the modes' widths. Of the heat in those grains, tunnelling aside, half is carried below 41 cm⁻¹ and nine tenths below 87, and the lowest three branches carry 57%. With tunnelling, the conductivity within such a grain is 1.36 W/(m K) along a, 0.67 along b and 0.74 along c. Tunnelling isn't calculated again for the mean values without four-phonon scattering and with one isotope of each element, but is held at 0.19 W/(m K).", "By the fitted force constants, the lowest optical mode at Γ is 28 cm⁻¹, with 45% of its kinetic energy on Dy, 40% on Se (21% on Se3 and 17% on Se1) and 13% on Rb; and the lowest mode of the waves that double the cell, at q = (0, 0, 1/2), is 20 cm⁻¹, moving the atoms mostly along b, with 44% of its kinetic energy on Dy and 40% on Se (20% on Se3 and 12% on Se1). Under 40 cm⁻¹ the fit can be off by tens of cm⁻¹, and can hide a weak instability. A mode can be low because its atoms are heavy, so these shares needn't show which atom is held most loosely.", "At 600 K its phonons are strongly damped. Heat then also shifts their frequencies, which is left out, and can change the value by a third or more. The 4f levels of Dy, which scatter phonons and hold heat in a real crystal, are left out.", "A separate calculation of its harmonic spectrum, by frozen waves, found no imaginary mode at its own wavevectors."]}, "run_times": {"this_property": ["Drawing of randomly displaced supercells: 2 s on 4 vCPUs (AMD EPYC).", "Our DFT code, r²SCAN+rVV10 single point, 90 runs: from 17 s (48 atoms, 4 k-points) to 2.2 min (80 atoms, 16 k-points) on 16 vCPUs (AMD EPYC), summing to 59 min.", "Our DFT code, r²SCAN DFPT permittivity and Born charges with their ground state (16 atoms, 80 k-points, 384-point k-mesh for the field's response in a reduced basis): 12 min on 16 vCPUs (AMD EPYC).", "phono3py and FourPhonon, phonon Boltzmann transport with three-phonon scattering and randomly sampled four-phonon processes, after a fit of force constants to given forces (16 atoms, 650 three-phonon q-points): 6.2 min on 16 vCPUs (AMD EPYC).", "Together these used 21 vCPU-hours."]}}